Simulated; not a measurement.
{"formula": "Bi2FeGaO6", "space_group": "Cm", "property": "quasiparticle band gap", "method": {"name": "G₀W₀ from r²SCAN, without phonons or spin–orbit coupling", "program": "VASP 6.6.1", "known_error": "In our tests on 16 magnetic insulators of 3d metals, G₀W₀ from r²SCAN missed the measured gap, mostly an optical one, by 0.35 eV on average and by 1.1 at worst, and was usually too narrow."}, "notes": ["The d orbitals of Fe are filled as in the ground state, but neither r²SCAN nor G₀W₀ has a U.", "Whether the gap is direct is judged in the zone of the magnetic cell, which is twice as large as the crystal's primitive cell and folds its bands.", "Spin–orbit coupling on Bi can narrow the gap by tenths of an eV or more where its p or d states form a band edge, above all a degenerate one.", "Excitations within a partly filled d shell can absorb light far below this gap.", "VASP gives the quasiparticle levels, in the ground state's magnetic order, and our own scripts extrapolate them in k-points and basis and interpolate them between k-points.", "The remaining notes are on the crystal's structure and ground state.", "r²SCAN+U can choose the wrong magnetic order, or give one to a crystal that really has none."], "values": {"band_gap_eV": 3.24, "gap_type": "indirect, but nearly direct", "least_direct_gap_eV": 3.31, "numerical_error_eV": 0.18, "band_gap_with_spin_orbit_eV": null, "band_gap_in_r²SCAN_eV": 2.14, "quasiparticle_weight_at_valence_top": 0.73, "quasiparticle_weight_at_conduction_bottom": 0.79}, "structure": {"cell": {"a": 9.554, "b": 7.333, "c": 3.809, "beta": 93.58}, "sites": [["Bi", "4b", 0, 0.2497, 0], ["Fe", "2a", 0.285, 0, 0.4309], ["Ga", "2a", 0.7839, 0, 0.4304], ["O", "2a", 0.092, 0, 0.3791], ["O", "2a", 0.3503, 0, 0.9337], ["O", "2a", 0.5923, 0, 0.3797], ["O", "2a", 0.8481, 0, 0.93], ["O", "4b", 0.3571, 0.2542, 0.4254]], "relaxed_in": "r²SCAN+U (U = 2.5 eV on Fe)", "starting_structure": "a calculated one from the Alexandria database"}, "ground_state": {"method": "r²SCAN+U", "program": "our DFT code", "energy_above_hull_meV_per_atom": 21, "band_gap_eV": 2.47, "band_gap_with_spin_orbit_eV": 2.2, "magnetic_order": "antiferromagnetic"}, "notes_on_the_results": {"notes": ["By their charge within the atoms' spheres, the states at the top are 53% O p and 31% Fe d, and those at the bottom 22% Bi p and 12% Fe d. At the k-points that were calculated, the lowest empty level with 35% or more of its charge in d orbitals lies 0.21 eV above the bottom. It has 78% in them, with most on Fe. In r²SCAN a d level is the lowest. In these runs r²SCAN's own gap is 2.14 eV, and these two states lie 2.42 eV apart in it. The electrons' permittivity ε∞, in the RPA on r²SCAN's orbitals, is 5.4 on the finest mesh, and 6.0 on the one before. The quasiparticles' weights Z are 0.73 at the top and 0.79 at the bottom.", "Convergence: meshes of 4 and 8 k-points, with the screening and the empty bands cut off at 100 eV, put the two edge states 3.04 eV apart. Extrapolating the mesh changes that by +0.03 eV, and extrapolating the basis by +0.17 eV. These steps are numerical, and only their sum is G₀W₀'s gap. The basis's effect was found on a coarse mesh, in the chemical cell with parallel spins, with cutoffs of up to 400 eV, and carried to these states by a fit on their orbitals. The gap's numerical error is about ±0.18 eV, mostly from the basis.", "With spin–orbit coupling and the spins along c, the gap is 3.07 eV and the lowest empty d level lies 0.31 eV above the bottom. The shifts are those of like states in self-consistent r²SCAN+U, at the edges' k-points and others near them in energy. That run has a U of 4 eV, starts from the collinear filling of the d orbitals, and tries no other. These values with the coupling are unsure, since on Bi the coupling may be strong enough to reorder a shell or to bring another level to the gap, which such shifts would miss."]}, "run_times": {"this_property": ["VASP, G₀W₀@r²SCAN quasiparticle energies with ground states in r²SCAN+U and r²SCAN, 3 runs (spin-polarised): from 1.9 min (10 atoms, 2 k-points, 368 bands, 100 eV screening cutoff) to 13 min (20 atoms, 4 k-points, 720 bands, 100 eV screening cutoff) on 16 vCPUs, summing to 24 min.", "VASP, G₀W₀@r²SCAN quasiparticle energies with ground states in r²SCAN+U and r²SCAN, 2 runs (spin-polarised): 25 min (20 atoms, 2×2×2 k-mesh, 736 bands, 100 eV screening cutoff) and 29 min (10 atoms, 2 k-points, 2,464 bands, 400 eV screening cutoff) on 32 vCPUs (AMD EPYC).", "VASP, r²SCAN+U band energies with and without spin–orbit coupling, including ground states in r²SCAN+U and r²SCAN (20 atoms, 1 k-point, spin-polarised): 20 min on 16 vCPUs (Intel Xeon).", "Together these used 40 vCPU-hours."]}}